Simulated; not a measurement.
{"formula": "Pt2PdSn", "space_group": "P4/mmm", "property": "Bader charges", "method": {"name": "r²SCAN, with Bader's analysis of the density", "program": "our DFT code", "known_error": "In our tests on over 100 crystals, our DFT code's and VASP's mean charges of an element differed by 0.01 e in the median, and by about 0.3 e at most, in perchlorates, where our DFT code's match a calculation with all the electrons."}, "notes": ["A Bader charge is not an oxidation state: in a salt it's usually smaller, and in an alloy it also counts how the atoms share the space.", "Our own script averages the atoms' charges, and gives any maximum of the density on a bond between two like atoms of a non-metal or metalloid to those atoms.", "Electrons between the atoms, as in an electride, count as an atom's unless the density has a maximum there.", "The values leave out spin–orbit coupling."], "values": {"mean_charges_e": {"Pt": -0.5, "Pd": -0.13, "Sn": 1.14}, "mean_basin_volumes_Å3": {"Pt": 17.8, "Pd": 15.1, "Sn": 14.1}}, "structure": {"cell": {"a": 4.014, "c": 4.016}, "sites": [["Pt", "2e", 0, 0.5, 0.5], ["Pd", "1a", 0, 0, 0], ["Sn", "1c", 0.5, 0.5, 0]], "relaxed_in": "r²SCAN", "starting_structure": "a calculated one from the Alexandria database"}, "ground_state": {"method": "r²SCAN", "program": "our DFT code", "energy_above_hull_meV_per_atom": 0, "magnetic_order": "none"}, "run_times": {"this_property": ["Our DFT code, r²SCAN single point with Bader charges (4 atoms, 3,168 k-points): 22 s on 4 vCPUs (AMD EPYC)."]}}